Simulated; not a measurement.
{"formula": "NaDyPd6O8", "space_group": "Pm-3", "property": "electric field gradients and quadrupole couplings", "method": {"name": "r²SCAN", "program": "our DFT code", "known_error": "In our tests on 74 crystals, 83 quadrupole couplings of various elements lay typically 10% from the measured ones, and within 25% four times in five, though small ones can be far off."}, "notes": ["The gradients are for atoms at rest. Vzz is the tensor's principal value of largest size. A coupling is the size of eQVzz/h, for the isotope's tabulated quadrupole moment Q (Stone, IAEA, INDC(NDS)-0833, 2021).", "In our tests on five metals of lanthanides with 4f in the core, each relaxed in both codes, our DFT code's and VASP's gradients at atoms other than the lanthanide and Pt differed by up to a quarter, and small ones and their asymmetries by more.", "Any hyperfine field from the 4f moments of Dy is left out.", "The remaining notes are on the crystal's structure and ground state.", "Dy is calculated as trivalent, with its 4f electrons held in the core, so their moment and levels are left out. Its PAW file is pslibrary's, regenerated with an added f projector that was set by agreement with VASP."], "caution": "The crystal's structure or ground state is in some doubt; see the notes after the results.", "structure": {"cell": {"a": 5.752}, "sites": [["Na", "1a", 0, 0, 0], ["Dy", "1b", 0.5, 0.5, 0.5], ["Pd", "6f", 0.2492, 0, 0.5], ["O", "8i", 0.2589, 0.2589, 0.2589]], "relaxed_in": "r²SCAN", "starting_structure": "a calculated one from the Open Quantum Materials Database"}, "values": {"sites": {"Na": {"Vzz_1e21_V_per_m2": 0.0}, "Dy": {"Vzz_1e21_V_per_m2": 0.0}, "Pd": {"Vzz_1e21_V_per_m2": null}, "O": {"Vzz_1e21_V_per_m2": -12.0, "asymmetry": 0.0, "Vzz_axis": "along ⟨111⟩", "isotope": "17O", "quadrupole_coupling_size_MHz": 7.41, "highest_NQR_line_MHz": 2.22}}}, "ground_state": {"method": "r²SCAN", "program": "our DFT code", "energy_above_hull_meV_per_atom": 0, "magnetic_order_without_4f_moments": "none"}, "notes_on_the_results": {"notes": ["In 10²¹ V/m², Vzz comes out as −9.45 (asymmetry 0.01) at Pd. That isn't given as a value, since it's what is left of large parts that cancel, on which our codes have disagreed.", "Among the atoms of O, Vzz lies along 4 different directions.", "By Löwdin's projections, O's p orbital along the axis of Vzz holds 1.83 electrons, and the two across it 1.56 each on average. These counts move charge from anions to cations, so they compare only between sites with like neighbours, and to about 0.03 electron. In our tests such counts followed large changes of a gradient, but not always those of about 10%.", "The remaining notes are on the crystal's structure and ground state.", "The ground state's bands, in r²SCAN, touch or overlap only slightly, and that functional can close a real gap."]}, "run_times": {"this_property": ["Our DFT code, r²SCAN single point with electric field gradients (16 atoms, 1,024 k-points): 12 s on 16 vCPUs (AMD EPYC).", "Our DFT code, r²SCAN single point with electric field gradients (16 atoms, 432 k-points): 15 s on 4 vCPUs (AMD EPYC).", "Our DFT code, r²SCAN single point (16 atoms, 432 k-points): 20 s on 4 vCPUs (AMD EPYC).", "Together these used 5.5 vCPU-minutes."]}}